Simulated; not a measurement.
{"material": "amorphous SiO₂/largely crystalline HfO₂ with an oxide layer of 75% Lu and 25% Zr", "family": "dipole layers between amorphous silica and largely crystalline hafnia", "design": {"dopant": "Lu", "codopant": "Zr", "share": 25}, "added_cations_1e14_per_cm2": {"Lu": 5.44, "Zr": 1.81}, "method": "Learned potentials made this structure. NEP89 quenched the two films, and PET-MAD relaxed them, and then, with every mass set to 25 u, melted the middle of the stack at 5000 K, held it at 3200 K for 4.5 ps, cooled it to 1400 K in 9 ps and then to 100 K, and relaxed it. r²SCAN at 500 eV (PAW, Γ point, dipole correction) then relaxed it for up to 12 steps, towards 0.12 eV/Å. Atoms tagged 0 stayed where the potentials put them, and those tagged 2 moved as one body. The undoped stacks' and crystalline oxides' values were calculated beforehand in the DFT code, with the same PAW files. A threshold shift is the vacuum step of a blank, which is the same stack with a layer of HfO₂, less this stack's.", "check_against_measurements": "This method missed its check: for six elements, differences between mean shifts were 0.32 V off, where 0.25 was allowed and predicting no change gives 0.44. That supports a large change's direction, and not its size. The other quantities are unchecked. No measured shift was compared for Lu. No measured shift was compared for Zr.", "limits": "There is no silicon channel, gate metal or fixed charge, and the layer was put at the interface by hand. The potentials have no explicit long-range electrostatics. PET-MAD's energies favour large dipoles more than r²SCAN's do, so it probably exaggerates differences between layers. The slab's free faces can set its gap. The melt's height is fixed by an assumed volume for each oxide, which the added thickness mostly repeats.", "note": "This is one small glass. Its step scatters from glass to glass by 0.6 to 1.2 V, depending on the layer, so only the mean of many is a prediction. A state's shares are as the DFT code divides it among the atoms, and another division would give other shares.", "zero_of_the_shifts": "The blank only adds HfO₂ to HfO₂, which should shift nothing, yet its vacuum step lies 0.26 ± 0.05 V from that of the stack with no layer, for an unknown cause. So the zero of these shifts is unsure by about that much, and those from the blank were mostly more negative than the measured ones. This layer's mean shift is negative from the blank and positive from the stack with no layer, so the calculation doesn't show which way it moves a threshold.", "threshold_shift_of_all_cells_V": {"mean": -0.255, "standard_error": 0.071, "cells": 127, "mean_from_the_stack_with_no_layer": 0.009}, "r2SCAN": {"vacuum_step_hafnia_less_silica_eV": -0.02, "slab_gap_eV": 3.974, "highest_filled_state_shares": {"O": 0.95, "Si": 0.0, "Hf": 0.05, "Lu": 0.0, "Zr": 0.0}, "lowest_empty_state_shares": {"O": 0.66, "Si": 0.16, "Hf": 0.02, "Lu": 0.15, "Zr": 0.01}, "threshold_shift_V": -1.66, "largest_force_left_eV_per_angstrom": 0.077, "dopants": {"Lu": {"effective_coordination_number": 5.02, "oxygen_bond_angstrom": 2.188, "share_of_its_oxygens_on_Si": 0.44, "share_of_its_oxygens_on_Hf": 0.63}, "Zr": {"effective_coordination_number": 4.97, "oxygen_bond_angstrom": 2.031, "share_of_its_oxygens_on_Si": 0.18, "share_of_its_oxygens_on_Hf": 0.73}}, "Si_O_Si_bridges": 40, "oxygens_on_one_Si": 16, "O_O_bonds": 0}, "structure_from_the_learned_potentials": {"cell_angstrom": [10.5, 10.5, 29.0], "elements": "O O Si O O Si O Si Si O O O Si O O O O O O O O O O Si O O O O O Si Si O Si Si O O O O Si O O O O Si Si O Si Si Si O O Si Si O Si O O O Si O O O Si O Si O O Si O O O Si O O Hf O O O Hf O Hf O O O O O O Hf O O Hf O O O O O Hf O Hf O Hf O Hf O Hf Hf O Hf Hf Hf O Hf O O Hf O O Hf O Hf O Hf O O O O O O O O Hf Hf O Hf O O O O Hf O Hf O O O Lu Zr O O O Lu O O O Zr O O Lu O Lu Lu Lu O O O O", "tags": "101110010000011110111100011001100101111000100010100000101101001000011010121221211211122112111121122211222212222121212122112212211112111222211212111111111111111111111", "positions_angstrom": [[7.017, 10.309, 13.22], [4.267, 9.809, 8.71], [1.82, 2.448, 10.359], [7.243, 2.692, 15.286], [1.915, 2.45, 11.991], [1.011, 0.326, 6.663], [6.202, 9.382, 6.79], [7.582, 0.181, 11.766], [4.406, 6.244, 7.132], [1.91, 1.123, 5.561], [3.037, 5.492, 7.522], [6.726, 3.792, 5.102], [10.164, 8.204, 6.55], [1.082, 6.401, 10.002], [6.715, 7.457, 11.263], [9.985, 1.998, 15.352], [9.05, 3.869, 11.006], [7.624, 4.59, 7.52], [2.2, 9.375, 10.473], [8.171, 7.604, 16.654], [5.523, 5.306, 12.1], [2.928, 1.322, 9.779], [8.337, 10.475, 7.78], [10.288, 6.881, 9.092], [7.386, 8.302, 8.829], [1.984, 3.73, 9.323], [6.431, 0.665, 10.757], [5.408, 3.419, 7.384], [9.9, 5.67, 8.086], [8.806, 3.115, 15.159], [6.63, 6.401, 12.502], [10.489, 1.35, 7.368], [3.357, 1.663, 6.088], [1.517, 6.021, 11.558], [8.288, 2.269, 6.448], [0.292, 1.918, 10.244], [9.657, 6.327, 18.58], [5.393, 8.884, 15.742], [7.894, 8.093, 10.347], [9.252, 4.658, 5.598], [2.946, 2.609, 7.369], [0.332, 9.541, 5.937], [3.846, 10.497, 12.428], [2.288, 4.052, 7.697], [7.985, 3.82, 6.13], [8.599, 2.178, 9.084], [9.257, 2.355, 10.518], [4.647, 9.438, 7.169], [2.746, 10.218, 9.274], [0.233, 6.815, 5.915], [1.908, 10.267, 7.887], [6.268, 4.406, 8.373], [8.918, 1.454, 7.687], [4.84, 5.424, 5.766], [4.232, 4.388, 12.316], [10.433, 8.205, 8.164], [1.228, 5.096, 17.694], [6.292, 3.685, 9.762], [7.622, 9.087, 7.443], [9.136, 7.067, 10.215], [4.16, 0.255, 6.316], [5.475, 5.844, 8.34], [9.274, 4.682, 12.396], [4.175, 7.852, 6.922], [10.364, 5.351, 6.553], [8.543, 8.26, 6.391], [1.026, 4.237, 6.696], [8.34, 7.232, 18.2], [2.895, 5.123, 11.73], [4.233, 2.712, 5.172], [8.756, 1.397, 11.757], [5.255, 3.833, 5.787], [3.117, 8.927, 14.415], [6.691, 0.87, 23.838], [6.666, 2.594, 19.658], [6.694, 4.369, 23.848], [1.44, 0.868, 23.838], [7.944, 0.812, 19.789], [2.736, 9.61, 23.469], [8.32, 0.37, 16.961], [3.21, 5.264, 17.042], [9.462, 2.618, 22.079], [3.149, 10.467, 16.952], [5.685, 2.116, 17.644], [5.742, 9.914, 18.128], [9.133, 7.87, 23.89], [6.74, 6.116, 21.886], [1.349, 2.62, 19.824], [5.466, 0.979, 20.241], [6.736, 9.62, 21.881], [5.267, 6.229, 19.376], [0.288, 0.939, 20.201], [0.51, 10.472, 17.851], [0.397, 7.886, 20.299], [6.74, 2.626, 21.884], [8.379, 3.116, 18.73], [3.611, 1.76, 13.311], [1.488, 6.114, 21.886], [2.738, 2.614, 23.472], [6.692, 7.871, 23.839], [6.792, 9.622, 19.794], [2.005, 7.956, 18.275], [7.988, 9.616, 23.464], [4.208, 9.612, 22.079], [0.074, 0.868, 22.364], [7.989, 2.616, 23.468], [3.032, 10.18, 19.811], [7.988, 6.116, 23.471], [2.737, 6.111, 23.474], [0.073, 7.866, 22.365], [3.882, 7.864, 23.896], [3.367, 8.434, 16.405], [3.886, 4.362, 23.898], [4.928, 1.241, 14.804], [5.322, 7.864, 22.368], [8.284, 8.506, 19.192], [4.211, 6.114, 22.085], [5.202, 3.112, 15.783], [1.44, 7.863, 23.841], [0.077, 4.367, 22.369], [4.604, 7.087, 17.571], [1.272, 9.499, 19.46], [9.133, 0.864, 23.889], [9.46, 9.618, 22.073], [3.271, 5.592, 19.189], [3.881, 0.858, 23.892], [1.491, 2.624, 21.885], [2.885, 2.286, 18.724], [5.636, 4.281, 20.111], [2.737, 6.632, 15.794], [1.323, 6.307, 19.425], [5.327, 4.366, 22.372], [0.292, 2.595, 18.008], [9.364, 1.072, 18.362], [9.231, 3.553, 13.583], [4.213, 2.616, 22.085], [1.486, 9.615, 21.882], [9.136, 4.365, 23.892], [5.322, 0.864, 22.366], [5.493, 7.967, 20.256], [9.783, 4.417, 17.936], [1.444, 4.366, 23.847], [7.04, 6.217, 18.418], [9.461, 6.117, 22.082], [6.45, 0.281, 16.271], [2.074, 9.247, 12.595], [5.286, 4.972, 16.368], [0.412, 4.398, 20.114], [0.443, 10.145, 12.957], [5.206, 9.242, 13.659], [1.762, 7.337, 12.399], [8.101, 5.736, 12.703], [2.021, 1.497, 14.438], [4.14, 0.684, 18.603], [9.076, 4.395, 16.123], [4.4, 2.913, 11.591], [0.214, 1.629, 13.319], [8.382, 9.449, 11.047], [5.178, 1.959, 9.917], [1.713, 1.599, 16.547], [6.295, 6.901, 16.088], [4.222, 3.784, 13.851], [6.141, 7.182, 13.826], [0.281, 5.229, 12.289], [3.222, 3.303, 16.354]]}, "structure_after_r2SCAN": {"cell_angstrom": [10.5, 10.5, 29.0], "elements": "O O Si O O Si O Si Si O O O Si O O O O O O O O O O Si O O O O O Si Si O Si Si O O O O Si O O O O Si Si O Si Si Si O O Si Si O Si O O O Si O O O Si O Si O O Si O O O Si O O Hf O O O Hf O Hf O O O O O O Hf O O Hf O O O O O Hf O Hf O Hf O Hf O Hf Hf O Hf Hf Hf O Hf O O Hf O O Hf O Hf O Hf O O O O O O O O Hf Hf O Hf O O O O Hf O Hf O O O Lu Zr O O O Lu O O O Zr O O Lu O Lu Lu Lu O O O O", "tags": "101110010000011110111100011001100101111000100010100000101101001000011010121221211211122112111121122211222212222121212122112212211112111222211212111111111111111111111", "positions_angstrom": [[7.318, 10.433, 13.348], [4.267, 9.809, 8.71], [1.86, 2.516, 10.307], [7.465, 3.054, 15.16], [1.934, 2.63, 11.911], [1.011, 0.326, 6.663], [6.202, 9.382, 6.79], [7.8, 0.278, 11.837], [4.406, 6.244, 7.132], [1.91, 1.123, 5.561], [3.037, 5.492, 7.522], [6.726, 3.792, 5.102], [10.164, 8.204, 6.55], [1.126, 6.526, 9.951], [6.745, 7.733, 11.266], [10.222, 2.497, 15.336], [9.249, 3.98, 10.868], [7.624, 4.59, 7.52], [2.194, 9.495, 10.459], [8.274, 8.452, 16.368], [5.511, 5.551, 11.832], [2.973, 1.396, 9.722], [8.337, 10.475, 7.78], [10.288, 6.881, 9.092], [7.386, 8.302, 8.829], [2.001, 3.805, 9.304], [6.52, 0.673, 10.96], [5.408, 3.419, 7.384], [9.9, 5.67, 8.086], [9.002, 3.549, 15.057], [6.639, 6.545, 12.38], [10.489, 1.35, 7.368], [3.357, 1.663, 6.088], [1.556, 6.261, 11.524], [8.288, 2.269, 6.448], [0.363, 1.926, 10.113], [9.901, 7.077, 18.154], [5.553, 9.267, 15.438], [7.97, 8.219, 10.331], [9.252, 4.658, 5.598], [2.946, 2.609, 7.369], [0.332, 9.541, 5.937], [3.97, 10.821, 12.248], [2.288, 4.052, 7.697], [7.985, 3.82, 6.13], [8.599, 2.178, 9.084], [9.367, 2.432, 10.454], [4.647, 9.438, 7.169], [2.764, 10.294, 9.252], [0.233, 6.815, 5.915], [1.908, 10.267, 7.887], [6.268, 4.406, 8.373], [8.918, 1.454, 7.687], [4.84, 5.424, 5.766], [4.25, 4.622, 12.175], [10.433, 8.205, 8.164], [1.479, 5.707, 17.465], [6.344, 3.637, 9.735], [7.622, 9.087, 7.443], [9.139, 7.107, 10.215], [4.16, 0.255, 6.316], [5.475, 5.844, 8.34], [9.34, 4.859, 12.237], [4.175, 7.852, 6.922], [10.364, 5.351, 6.553], [8.543, 8.26, 6.391], [1.026, 4.237, 6.696], [8.569, 8.0, 17.892], [2.896, 5.33, 11.639], [4.233, 2.712, 5.172], [8.882, 1.546, 11.75], [5.255, 3.833, 5.787], [3.278, 9.321, 14.22], [6.965, 1.629, 23.558], [6.892, 3.296, 19.397], [6.968, 5.129, 23.568], [1.714, 1.627, 23.558], [8.2, 1.54, 19.578], [3.009, 10.37, 23.189], [8.54, 1.004, 16.808], [3.458, 5.773, 16.855], [9.735, 3.377, 21.799], [3.379, 11.002, 16.694], [5.849, 2.904, 17.596], [6.084, 10.584, 17.75], [9.406, 8.629, 23.61], [7.013, 6.876, 21.606], [1.599, 3.381, 19.558], [5.709, 1.643, 19.962], [7.01, 10.379, 21.601], [5.51, 6.924, 19.193], [0.599, 1.672, 19.946], [0.737, 11.135, 17.65], [0.672, 8.61, 20.01], [7.014, 3.386, 21.604], [8.6, 3.829, 18.46], [3.79, 2.022, 13.295], [1.762, 6.873, 21.606], [3.012, 3.373, 23.192], [6.966, 8.63, 23.56], [7.055, 10.344, 19.5], [2.224, 8.606, 17.964], [8.261, 10.376, 23.185], [4.482, 10.372, 21.799], [0.348, 1.627, 22.085], [8.262, 3.375, 23.189], [3.455, 10.585, 19.439], [8.262, 6.876, 23.191], [3.01, 6.871, 23.194], [0.347, 8.626, 22.085], [4.155, 8.623, 23.616], [3.543, 8.931, 16.261], [4.16, 5.122, 23.618], [5.192, 1.66, 14.684], [5.596, 8.624, 22.088], [8.565, 9.232, 18.931], [4.484, 6.874, 21.806], [5.436, 3.546, 15.704], [1.713, 8.623, 23.561], [0.35, 5.126, 22.089], [4.818, 7.621, 17.363], [1.587, 10.221, 19.248], [9.406, 1.624, 23.61], [9.733, 10.377, 21.793], [3.491, 6.236, 18.995], [4.154, 1.618, 23.612], [1.764, 3.383, 21.605], [3.075, 2.761, 18.527], [5.898, 5.017, 19.87], [2.999, 7.112, 15.588], [1.564, 7.002, 19.157], [5.601, 5.126, 22.092], [0.52, 3.304, 17.796], [9.594, 1.769, 18.15], [9.349, 3.755, 13.428], [4.486, 3.376, 21.805], [1.76, 10.374, 21.602], [9.409, 5.124, 23.612], [5.595, 1.624, 22.086], [5.772, 8.705, 19.972], [9.996, 5.111, 17.679], [1.717, 5.126, 23.567], [7.285, 6.952, 18.146], [9.734, 6.876, 21.802], [6.949, 0.484, 15.693], [2.115, 9.515, 12.547], [5.525, 5.442, 16.138], [0.594, 5.16, 19.849], [0.483, 10.398, 12.96], [5.304, 9.394, 13.37], [1.834, 7.583, 12.348], [8.073, 5.809, 12.513], [2.182, 1.788, 14.358], [4.459, 1.253, 18.269], [9.244, 4.939, 15.858], [4.394, 3.13, 11.485], [0.354, 1.897, 13.321], [8.54, 9.565, 11.01], [5.223, 1.914, 10.041], [1.913, 2.14, 16.44], [6.49, 7.366, 15.932], [4.322, 4.088, 13.707], [6.184, 7.322, 13.707], [0.282, 5.537, 12.238], [3.444, 3.8, 16.197]]}, "run_times": ["melt and quench of 2 cells with the learned potential PET-MAD, 64 runs (165 atoms): 2,137 to 4,841 s each on 4 vCPUs (AMD EPYC, Intel Xeon).", "r²SCAN relaxation, 127 runs (165 atoms): 140 to 736 s each on 16 vCPUs (AMD EPYC, Intel Xeon).", "HSE06 single point, 4 runs (165 atoms): 404 to 910 s each on 16 vCPUs (AMD EPYC, Intel Xeon)."]}